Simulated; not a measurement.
{"formula": "Cd4As2Br3", "space_group": "Pa-3", "property": "relaxed structure and ground state", "method": {"name": "revPBE+D3", "program": "dft", "in_general": "The crystal is relaxed with density functional theory in a plane-wave PAW code, using revPBE+D3, with spin. That is revPBE, a GGA functional, with the D3(BJ) correction for dispersion forces. DFT starts from a learned potential's guess (PET-MAD or PET-OMat) where that lies near the starting structure, and from the starting structure too where the guess goes far. A few collinear magnetic orders are tried wherever a moment survives, and the relaxation keeps the starting symmetry unless such an order lowers it. All this is at 0 K, for perfectly ordered crystals, without zero-point energy, spin–orbit coupling or a Hubbard U."}, "structure": {"cell": {"a": 12.544}, "sites": [["Cd", "8c", 0.2136, 0.2136, 0.2136], ["Cd", "24d", 0.0135, 0.7485, 0.4817], ["As", "8c", 0.0939, 0.0939, 0.0939], ["As", "8c", 0.4448, 0.4448, 0.4448], ["Br", "24d", 0.0672, 0.7477, 0.6957]], "relaxed_in": "revPBE+D3", "starting_structure": "a measured one from the Crystallography Open Database", "before_relaxation": {"space_group": "Pa-3", "cell": {"a": 12.625}, "sites": [["Cd", "8c", 0.2197, 0.2197, 0.2197], ["Cd", "24d", 0.0124, 0.7491, 0.4737], ["As", "8c", 0.1024, 0.1024, 0.1024], ["As", "8c", 0.4452, 0.4452, 0.4452], ["Br", "24d", 0.0683, 0.738, 0.6875]]}}, "values": {"volume_Å3_per_atom": 27.42, "density_g_per_cm3": 5.65, "formation_energy_eV_per_atom": -0.426, "band_gap_eV": 1.17, "least_direct_gap_eV": 1.17, "magnetic_order": "none"}, "measured": ["Measured at 150 K: a = 12.625 Å (Kars et al., Acta Crystallographica E, 2014; COD 2239407). The relaxed volume is 1.9% smaller. In the measured cell, the relaxed fractional coordinates put every atom within 0.19 Å of its measured place."], "notes_on_the_results": {"notes": ["Relaxed Cd₄As₂Br₃: space group Pa-3, 72 atoms in the primitive cell, 27.42 Å³ per atom, 5.65 g/cm³", "Neighbours: Cd1 has 1 As at 2.60 Å and 3 Br at 2.80 Å [CdAsBr₃, with angles of 86 and 128°]. Cd2 has 2 As at 2.54 and 2.56 Å and 2 Br at 2.77 and 3.07 Å [CdAs₂Br₂, with angles of 88 to 141°; 2 more Br at 3.57 to 3.65 Å]. As1 has 4 Cd (3 at 2.54 and 1 at 2.60 Å). As2 has 1 As at 2.40 Å and 3 Cd at 2.56 Å. Br has 3 Cd (1 at 2.77, 1 at 2.80 and 1 at 3.07 Å). The shortest Cd–Cd distance is 3.78 Å.", "Formation energy: −0.426 eV per atom, from hcp Cd (space group P6_3/mmc), grey As (space group R-3m) and solid Br₂ (space group Cmce).", "Magnetism: no moments survive from a start with parallel spins.", "Band gap (revPBE+D3): 1.17 eV, direct, at Γ."]}, "run_times": {"this_calculation": ["The learned potential PET-MAD, first guess at the structure, which DFT may not use (72 atoms): 17 s on 4 vCPUs (AMD EPYC).", "revPBE+D3 single point (72 atoms, 4 k-points, spin-polarised): 97 s on 4 vCPUs (Intel Xeon).", "revPBE+D3 single point (72 atoms, 3×3×3 k-mesh): 17 s on 16 vCPUs (AMD EPYC).", "revPBE+D3 relaxation (72 atoms, 4 k-points, 6 steps): 25 s on 16 vCPUs (AMD EPYC).", "revPBE+D3 single point with band energies, 2 runs (72 atoms, 2×2×2 k-mesh): 66 s (bands at 6 k-points) and 70 s (bands at 2 k-points) on 16 vCPUs.", "s-dftd3, D3 dispersion energies at several volumes (72 atoms): 1 s on 4 vCPUs (AMD EPYC).", "Together these used 55 vCPU-minutes."]}}